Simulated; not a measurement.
{"formula": "Sr2YCu2FeO7", "space_group": "Ima2", "property": "infrared spectrum", "method": {"name": "r²SCAN+U (U = 2.5 eV on Fe), from the harmonic vibrations at Γ and the Born charges, with those charges from Berry phases, and with the electronic permittivity in HSE06", "program": "dft", "known_error": "In our tests of r²SCAN on 200 measured infrared and Raman lines of 41 crystals, half of the frequencies were within 1.6% and nine in ten within 7%, soft ones worst, but no intensity was compared with a measurement; none of those tests was on a magnet."}, "notes": ["In our tests HSE06's electronic permittivity was 5% below the measured one in MnO, and 7 to 25% below PBEsol+U's in four oxides.", "By symmetry, the optical modes are 18A2, seen in Raman spectra alone; and 19A1 + 18B1 + 20B2, seen in both Raman and infrared spectra.", "Only a few kinds of bond are examined in naming a mode's motion, so it may also stretch others.", "The lines are at their harmonic, transverse frequencies. Stability away from Γ wasn't calculated. Intensities are areas, averaged over directions and for a mole of the formula as it's written. A relative one has the largest as 100, and is null where symmetry forbids the line. Brackets give the direction of the field that is absorbed. Only the main shares of the kinetic energy are given.", "The remaining notes are on the crystal's structure and ground state.", "r²SCAN binds monovalent Cu in oxides too weakly against divalent Cu and the metal, by about 0.1 eV for each Cu atom in our test against measurement. So it makes Cu₂O unstable against CuO and Cu, though the real one is stable.", "r²SCAN+U can choose the wrong magnetic order, or give one to a crystal that really has none."], "caution": "Some of these results are doubtful; see the notes after them.", "values": {"infrared_active_lines": 57, "strongest_line_cm-1": 610, "its_intensity_km_per_mol": 967, "total_intensity_km_per_mol": 8407, "highest_polar_longitudinal_frequency_cm-1": 708, "lines": [{"frequency_cm-1": 77, "symmetry": "B1 (∥ a)", "relative_intensity": 0, "raman_active": true, "kinetic_energy": "Sr 81%"}, {"frequency_cm-1": 78, "symmetry": "A1 (∥ c)", "relative_intensity": 1, "raman_active": true, "kinetic_energy": "O 96%"}, {"frequency_cm-1": 82, "symmetry": "A2", "relative_intensity": null, "raman_active": true, "kinetic_energy": "Sr 74%"}, {"frequency_cm-1": 84, "symmetry": "B2 (∥ b)", "relative_intensity": 0, "raman_active": true, "kinetic_energy": "Y 32%, Sr 25%, O 16%"}, {"frequency_cm-1": 85, "symmetry": "A1 (∥ c)", "relative_intensity": 0, "raman_active": true, "kinetic_energy": "Y 27%, O 22%, Fe 22%"}, {"frequency_cm-1": 112, "symmetry": "A1 (∥ c)", "relative_intensity": 14, "raman_active": true, "kinetic_energy": "Sr 53%, Fe 22%, O 20%"}, {"frequency_cm-1": 117, "symmetry": "B2 (∥ b)", "relative_intensity": 0, "raman_active": true, "kinetic_energy": "Sr 66%, Y 21%"}, {"frequency_cm-1": 120, "symmetry": "B1 (∥ a)", "relative_intensity": 0, "raman_active": true, "kinetic_energy": "Cu 49%, Sr 27%"}, {"frequency_cm-1": 124, "symmetry": "A2", "relative_intensity": null, "raman_active": true, "kinetic_energy": "Sr 89%"}, {"frequency_cm-1": 126, "symmetry": "B2 (∥ b)", "relative_intensity": 0, "raman_active": true, "kinetic_energy": "Sr 86%"}, {"frequency_cm-1": 126, "symmetry": "A1 (∥ c)", "relative_intensity": 4, "raman_active": true, "kinetic_energy": "Sr 59%, O 16%"}, {"frequency_cm-1": 128, "symmetry": "A2", "relative_intensity": null, "raman_active": true, "kinetic_energy": "Sr 74%"}, {"frequency_cm-1": 134, "symmetry": "A1 (∥ c)", "relative_intensity": 0, "raman_active": true, "kinetic_energy": "Cu 89%"}, {"frequency_cm-1": 140, "symmetry": "A2", "relative_intensity": null, "raman_active": true, "kinetic_energy": "Cu 67%, Sr 18%"}, {"frequency_cm-1": 142, "symmetry": "B1 (∥ a)", "relative_intensity": 0, "raman_active": true, "kinetic_energy": "Cu 42%, Sr 34%, O 22%"}, {"frequency_cm-1": 145, "symmetry": "B1 (∥ a)", "relative_intensity": 0, "raman_active": true, "kinetic_energy": "Sr 78%"}, {"frequency_cm-1": 147, "symmetry": "A2", "relative_intensity": null, "raman_active": true, "kinetic_energy": "Cu 51%, Sr 26%, O 22%"}, {"frequency_cm-1": 147, "symmetry": "B2 (∥ b)", "relative_intensity": 3, "raman_active": true, "kinetic_energy": "Cu 61%"}, {"frequency_cm-1": 155, "symmetry": "B2 (∥ b)", "relative_intensity": 4, "raman_active": true, "kinetic_energy": "Cu 34%, Fe 22%, Sr 21%"}, {"frequency_cm-1": 166, "symmetry": "A2", "relative_intensity": null, "raman_active": true, "kinetic_energy": "O 40%, Cu 22%, Fe 19%"}, {"frequency_cm-1": 166, "symmetry": "A1 (∥ c)", "relative_intensity": 0, "raman_active": true, "kinetic_energy": "Sr 55%, O 28%, Fe 16%"}, {"frequency_cm-1": 167, "symmetry": "B2 (∥ b)", "relative_intensity": 21, "raman_active": true, "kinetic_energy": "Y 43%, O 21%, Cu 19%"}, {"frequency_cm-1": 169, "symmetry": "A2", "relative_intensity": null, "raman_active": true, "kinetic_energy": "Y 57%, O 22%"}, {"frequency_cm-1": 169, "symmetry": "B1 (∥ a)", "relative_intensity": 2, "raman_active": true, "kinetic_energy": "Y 85%"}, {"frequency_cm-1": 177, "symmetry": "B2 (∥ b)", "relative_intensity": 4, "raman_active": true, "kinetic_energy": "O 49%, Y 19%, Fe 16%"}, {"frequency_cm-1": 180, "symmetry": "A1 (∥ c)", "relative_intensity": 32, "raman_active": true, "kinetic_energy": "Y 48%, Cu 33%"}, {"frequency_cm-1": 183, "symmetry": "B1 (∥ a)", "relative_intensity": 33, "raman_active": true, "kinetic_energy": "O 74%"}, {"frequency_cm-1": 190, "symmetry": "B2 (∥ b)", "relative_intensity": 11, "raman_active": true, "kinetic_energy": "Y 46%, Sr 37%"}, {"frequency_cm-1": 191, "symmetry": "B1 (∥ a)", "relative_intensity": 1, "raman_active": true, "kinetic_energy": "O 89%"}, {"frequency_cm-1": 191, "symmetry": "A2", "relative_intensity": null, "raman_active": true, "kinetic_energy": "O 82%"}, {"frequency_cm-1": 196, "symmetry": "A1 (∥ c)", "relative_intensity": 0, "raman_active": true, "kinetic_energy": "Sr 64%, O 19%, Fe 16%"}, {"frequency_cm-1": 207, "symmetry": "B1 (∥ a)", "relative_intensity": 0, "raman_active": true, "kinetic_energy": "O 36%, Y 33%, Cu 18%"}, {"frequency_cm-1": 220, "symmetry": "B1 (∥ a)", "relative_intensity": 50, "raman_active": true, "kinetic_energy": "O 49%, Sr 26%"}, {"frequency_cm-1": 230, "symmetry": "B2 (∥ b)", "relative_intensity": 1, "raman_active": true, "kinetic_energy": "O 81%, Fe 17%"}, {"frequency_cm-1": 231, "symmetry": "A1 (∥ c)", "relative_intensity": 3, "raman_active": true, "kinetic_energy": "O 90%"}, {"frequency_cm-1": 237, "symmetry": "A1 (∥ c)", "relative_intensity": 20, "raman_active": true, "kinetic_energy": "O 73%, Fe 25%"}, {"frequency_cm-1": 238, "symmetry": "A2", "relative_intensity": null, "raman_active": true, "kinetic_energy": "O 83%"}, {"frequency_cm-1": 246, "symmetry": "B2 (∥ b)", "relative_intensity": 26, "raman_active": true, "kinetic_energy": "O 85%"}, {"frequency_cm-1": 254, "symmetry": "B1 (∥ a)", "relative_intensity": 1, "raman_active": true, "kinetic_energy": "O 88%"}, {"frequency_cm-1": 261, "symmetry": "A2", "relative_intensity": null, "raman_active": true, "kinetic_energy": "O 68%, Fe 29%"}, {"frequency_cm-1": 301, "symmetry": "A1 (∥ c)", "relative_intensity": 2, "raman_active": true, "kinetic_energy": "O 48%, Cu 33%, Fe 18%"}, {"frequency_cm-1": 305, "symmetry": "B2 (∥ b)", "relative_intensity": 0, "raman_active": true, "kinetic_energy": "Cu 66%, O 23%"}, {"frequency_cm-1": 309, "symmetry": "B1 (∥ a)", "relative_intensity": 9, "raman_active": true, "kinetic_energy": "O 82%"}, {"frequency_cm-1": 310, "symmetry": "A2", "relative_intensity": null, "raman_active": true, "kinetic_energy": "O 78%"}, {"frequency_cm-1": 313, "symmetry": "A1 (∥ c)", "relative_intensity": 0, "raman_active": true, "kinetic_energy": "Cu 65%, O 23%"}, {"frequency_cm-1": 318, "symmetry": "B2 (∥ b)", "relative_intensity": 1, "raman_active": true, "kinetic_energy": "O 45%, Cu 31%, Fe 19%"}, {"frequency_cm-1": 330, "symmetry": "B1 (∥ a)", "relative_intensity": 13, "raman_active": true, "kinetic_energy": "Cu 66%"}, {"frequency_cm-1": 331, "symmetry": "A2", "relative_intensity": null, "raman_active": true, "kinetic_energy": "Cu 69%, O 22%"}, {"frequency_cm-1": 331, "symmetry": "B2 (∥ b)", "relative_intensity": 2, "raman_active": true, "kinetic_energy": "O 99%"}, {"frequency_cm-1": 339, "symmetry": "A1 (∥ c)", "relative_intensity": 69, "raman_active": true, "kinetic_energy": "O 84%, Cu 16%"}, {"frequency_cm-1": 342, "symmetry": "B1 (∥ a)", "relative_intensity": 77, "raman_active": true, "kinetic_energy": "O 58%, Y 20%"}, {"frequency_cm-1": 350, "symmetry": "B2 (∥ b)", "relative_intensity": 76, "raman_active": true, "kinetic_energy": "O 83%, Cu 16%"}, {"frequency_cm-1": 369, "symmetry": "B1 (∥ a)", "relative_intensity": 2, "raman_active": true, "kinetic_energy": "O 88%"}, {"frequency_cm-1": 376, "symmetry": "A2", "relative_intensity": null, "raman_active": true, "kinetic_energy": "O 87%"}, {"frequency_cm-1": 391, "symmetry": "A1 (∥ c)", "relative_intensity": 16, "raman_active": true, "kinetic_energy": "O 76%, Fe 24%", "motion": "stretches Fe–O"}, {"frequency_cm-1": 398, "symmetry": "A2", "relative_intensity": null, "raman_active": true, "kinetic_energy": "O 97%"}, {"frequency_cm-1": 428, "symmetry": "B2 (∥ b)", "relative_intensity": 12, "raman_active": true, "kinetic_energy": "O 83%, Fe 16%"}, {"frequency_cm-1": 434, "symmetry": "A1 (∥ c)", "relative_intensity": 0, "raman_active": true, "kinetic_energy": "O 97%"}, {"frequency_cm-1": 435, "symmetry": "B1 (∥ a)", "relative_intensity": 0, "raman_active": true, "kinetic_energy": "O 95%"}, {"frequency_cm-1": 446, "symmetry": "B2 (∥ b)", "relative_intensity": 2, "raman_active": true, "kinetic_energy": "O 85%"}, {"frequency_cm-1": 456, "symmetry": "A1 (∥ c)", "relative_intensity": 0, "raman_active": true, "kinetic_energy": "O 100%", "motion": "stretches Cu–O"}, {"frequency_cm-1": 462, "symmetry": "B1 (∥ a)", "relative_intensity": 0, "raman_active": true, "kinetic_energy": "O 100%", "motion": "stretches Cu–O"}, {"frequency_cm-1": 514, "symmetry": "A2", "relative_intensity": null, "raman_active": true, "kinetic_energy": "O 100%"}, {"frequency_cm-1": 523, "symmetry": "B2 (∥ b)", "relative_intensity": 41, "raman_active": true, "kinetic_energy": "O 88%", "motion": "stretches Fe–O"}, {"frequency_cm-1": 560, "symmetry": "A1 (∥ c)", "relative_intensity": 36, "raman_active": true, "kinetic_energy": "O 87%", "motion": "stretches Fe–O"}, {"frequency_cm-1": 575, "symmetry": "A2", "relative_intensity": null, "raman_active": true, "kinetic_energy": "O 75%, Fe 24%", "motion": "stretches Fe–O"}, {"frequency_cm-1": 605, "symmetry": "B1 (∥ a)", "relative_intensity": 0, "raman_active": true, "kinetic_energy": "O 86%", "motion": "stretches Cu–O"}, {"frequency_cm-1": 610, "symmetry": "B2 (∥ b)", "relative_intensity": 47, "raman_active": true, "kinetic_energy": "O 92%", "motion": "stretches Cu–O"}, {"frequency_cm-1": 610, "symmetry": "A1 (∥ c)", "relative_intensity": 100, "raman_active": true, "kinetic_energy": "O 87%", "motion": "stretches Cu–O"}, {"frequency_cm-1": 611, "symmetry": "A2", "relative_intensity": null, "raman_active": true, "kinetic_energy": "O 87%", "motion": "stretches Cu–O"}, {"frequency_cm-1": 625, "symmetry": "B2 (∥ b)", "relative_intensity": 44, "raman_active": true, "kinetic_energy": "O 95%", "motion": "stretches Cu–O"}, {"frequency_cm-1": 631, "symmetry": "A1 (∥ c)", "relative_intensity": 0, "raman_active": true, "kinetic_energy": "O 96%", "motion": "stretches Fe–O"}, {"frequency_cm-1": 636, "symmetry": "A2", "relative_intensity": null, "raman_active": true, "kinetic_energy": "O 96%", "motion": "stretches Cu–O"}, {"frequency_cm-1": 643, "symmetry": "B1 (∥ a)", "relative_intensity": 84, "raman_active": true, "kinetic_energy": "O 71%, Fe 28%", "motion": "stretches Fe–O"}, {"frequency_cm-1": 658, "symmetry": "B2 (∥ b)", "relative_intensity": 0, "raman_active": true, "kinetic_energy": "O 98%", "motion": "stretches Fe–O"}]}, "structure": {"cell": {"a": 22.99, "b": 5.452, "c": 5.377}, "sites": [["Sr", "8c", 0.1499, 0.0134, 0], ["Y", "4a", 0, 0, 0.0032], ["Cu", "8c", 0.0713, 0.5004, 0.0035], ["Fe", "4b", 0.25, 0.5669, 0.9555], ["O", "4b", 0.25, 0.6138, 0.6028], ["O", "8c", 0.0615, 0.2471, 0.251], ["O", "8c", 0.0644, 0.748, 0.2558], ["O", "8c", 0.1743, 0.0394, 0.5213]], "relaxed_in": "r²SCAN+U (U = 2.5 eV on Fe)", "starting_structure": "a calculated one from the Materials Project"}, "ground_state": {"method": "r²SCAN+U", "program": "dft", "energy_above_hull_meV_per_atom": 7, "magnetic_order": "antiferromagnetic"}, "notes_on_the_results": {"notes": ["The second strongest line, at 643 cm⁻¹, is 84% as strong as the strongest, so a small error could make them change places.", "The Born charges, as means over directions and each element's atoms, are 2.57 for Sr, 3.83 for Y, 1.93 for Cu, 2.63 for Fe and −2.21 for O. A line's dipole needn't follow from the mean Born charges, since their principal values run from 1.11 to 2.42 for Cu, from 1.95 to 3.29 for Fe and from −3.32 to −1.58 for O.", "The remaining notes are on the crystal's structure and ground state.", "Learned potentials relaxed some other structures of this formula and put them higher, and DFT didn't calculate them, so one may still be lower.", "The crystal has moments on Cu, which has no U, and in our tests on such compounds the gap in r²SCAN+U was typically a third of HSE06's."]}, "run_times": {"this_property": ["r²SCAN+U finite-difference Γ-point phonons with their ground state (26 atoms, 64 k-points, spin-polarised): 25 min on 16 vCPUs (Intel Xeon).", "r²SCAN+U single point with Berry-phase polarisation, 42 runs (26 atoms, 7×7×7 k-mesh, spin-polarised): 72 s to 11 min each on 16 vCPUs, summing to 2.5 h.", "HSE06 single point (26 atoms, 25 k-points, spin-polarised): 77 s on 16 vCPUs (AMD EPYC).", "HSE06 DFPT permittivity and Born charges with their ground state (26 atoms, 25 k-points, further k-points of its own for the field's response, spin-polarised): 9.0 min on 32 vCPUs (AMD EPYC).", "Together these used 52 vCPU-hours."]}}